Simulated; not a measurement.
{"formula": "RbGd2CuSeS3", "space_group": "Cmcm", "property": "magnetic ordering temperature, exchange couplings and magnons", "method": {"name": "r²SCAN fit to collinear orders' energies, with a classical Monte Carlo", "program": "The DFT code and UppASD 6.0.2", "known_error": "Our tests had too few crystals with such spins to give its error."}, "notes": ["The couplings are from the energies of collinear orders, with the relaxed crystal held. 17 runs were made, in cells of up to 32 atoms. The k-meshes have 12 to 24 points.", "The magnons are from linear spin-wave theory without anisotropy.", "The Curie–Weiss temperature is much rougher than an ordering temperature, and can have the wrong sign where couplings compete.", "A coupling's neighbours are the number of such pairs that an atom of its first site has, on average.", "With the same couplings, quantum spins S would have mean-field and Curie–Weiss temperatures (S + 1)/S times as large as these classical ones.", "The model leaves out the spins' dipolar energy, which matters where they order at a few kelvin.", "The remaining notes are on the crystal's structure and ground state.", "r²SCAN can choose the wrong magnetic order, or give one to a crystal that really has none."], "caution": "Some of these results are doubtful; see the notes after them.", "values": {"neel_temperature_K": 8.8, "mean_field_temperature_K": 14, "curie_weiss_temperature_K": -18, "model_keeps_the_order": true, "magnon_bandwidth_meV": 1.1, "fastest_magnon_speed_km_per_s": 0.55, "slowest_magnon_speed_km_per_s": 0.35, "mean_spins_with_what_they_induce_μB": {"Gd": 7.0}, "chief_couplings": [{"pair": "Gd–Gd", "distance_Å": 4.05, "neighbours": 2, "spins": "parallel", "J_meV": -0.22}, {"pair": "Gd–Gd", "distance_Å": 4.07, "neighbours": 1, "spins": "opposed", "J_meV": -0.11}, {"pair": "Gd–Gd", "distance_Å": 4.15, "neighbours": 2, "spins": "opposed", "J_meV": -1.16}, {"pair": "Gd–Gd", "distance_Å": 5.38, "neighbours": 1, "spins": "opposed", "J_meV": -0.44}, {"pair": "Gd–Gd", "distance_Å": 5.74, "neighbours": 2, "spins": "opposed", "J_meV": -0.58}, {"pair": "Gd–Gd", "distance_Å": 6.73, "neighbours": 2, "spins": "opposed", "J_meV": -0.04}, {"pair": "Gd–Gd", "distance_Å": 7.96, "neighbours": 4, "spins": "parallel", "J_meV": -0.03}]}, "structure": {"cell": {"a": 4.051, "b": 13.959, "c": 13.97}, "sites": [["Rb", "4c", 0, 0.1156, 0.25], ["Gd", "8f", 0, 0.366, 0.0576], ["Cu", "4c", 0, 0.8321, 0.25], ["Se", "4c", 0, 0.4308, 0.25], ["S", "4a", 0, 0, 0], ["S", "8f", 0, 0.257, 0.6091]], "relaxed_in": "r²SCAN", "starting_structure": "a calculated one from the Open Quantum Materials Database"}, "ground_state": {"method": "r²SCAN", "program": "dft", "energy_above_hull_meV_per_atom": 5, "magnetic_order": "antiferromagnetic"}, "notes_on_the_results": {"notes": ["They are fitted to E = −Σ J e·e over pairs of unit vectors, so a positive J favours parallel spins. There are 9 couplings, out to 8.0 Å, which take in those of longer bonds. Of the couplings, 2 are too small to tell from none, and taken as none. The fit has no separate term for one bond within that reach, at 7.07 Å, so its coupling is either missing or taken in by others. The model lacks a coupling between spins two steps apart along a row of neighbours, at 8.1 Å, which no order in a merely doubled cell can show. The fit misses the energies by 0.01 meV per spin, where those energies span 4.1 meV per spin.", "All of one atom's couplings add up to: Gd +3.54 meV. In such a sum each counts as positive where it favours this order. In the model, parallel spins lie 4.1 meV per spin above this order, with the structure held.", "In the model this order is stable against every small turn, so no spiral, canting or other order lies lower. But the coupling that the model lacks, two steps along a row, can turn such an order into a spiral, and usually lowers the ordering temperature. So a spiral isn't ruled out for the crystal.", "The remaining notes are on the crystal's structure and ground state.", "At its size, the gap in r²SCAN is typically 20 to 40% too narrow, by our tests, and can be under half the real one."]}, "run_times": {"this_property": ["r²SCAN single point, 9 runs (spin-polarised): from 26 s (16 atoms, 24 k-points) to 1.7 min (32 atoms, 12 k-points) on 4 vCPUs (Intel Xeon), summing to 6.4 min.", "r²SCAN single point, 8 runs (32 atoms, spin-polarised): from 10 s to 37 s (both of those: 12 k-points) on 16 vCPUs, summing to 3.1 min.", "UppASD, classical Heisenberg Monte Carlo temperature scan with the model's ground state and spin waves (4 spins and 28 couplings per cell, supercells of some thousands of spins): 27 s on 16 vCPUs (AMD EPYC).", "Together these used 83 vCPU-minutes."]}}